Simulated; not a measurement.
{"formula": "SrNi2Sb2", "space_group": "I4/mmm", "property": "electron–phonon coupling and superconductivity", "method": {"name": "An attempt at harmonic phonons and their coupling to the electrons by linear response in r²SCAN, without spin–orbit coupling", "program": "dft", "known_error": "In our tests, several metals that have been made had an imaginary phonon in PBEsol, and of the 48 that didn't, three had one in r²SCAN."}, "structure": {"cell": {"a": 4.433, "c": 10.82}, "sites": [["Sr", "2a", 0, 0, 0], ["Ni", "4d", 0, 0.5, 0.25], ["Sb", "4e", 0, 0, 0.359]], "relaxed_in": "r²SCAN", "starting_structure": "a calculated one from the Materials Project"}, "values": {"electron_phonon_coupling_lambda": null, "superconducting_temperature_K": null}, "ground_state": {"method": "r²SCAN", "program": "dft", "energy_above_hull_meV_per_atom": 12, "magnetic_order": "none"}, "notes_on_the_results": {"notes": ["No value is given. In r²SCAN it has an imaginary harmonic phonon, of 6.3i meV at Γ. The crystal may distort, or be held by its atoms' own motion, or the functional may be wrong. Over the two modes of that frequency, Ni has 68% of the atoms' mean square displacement and Sb 32%. That displacement is 100% in the plane of a and b. Of the mean square motion between Ni and its nearest neighbours (Sb), 3% is along the bonds and the rest across them.", "The remaining notes are on the crystal's structure and ground state.", "The crystal lies 12 meV per atom above another structure of this formula, one from our own calculations in space group C2/m."]}, "run_times": {"this_property": ["r²SCAN single point, 2 runs (5 atoms): 4 s (75 k-points) and 9 s (864 k-points) on 4 vCPUs (AMD EPYC).", "r²SCAN relaxation (5 atoms, 400 k-points, 2 steps): 8 s on 4 vCPUs (AMD EPYC).", "r²SCAN DFPT electron–phonon coupling with its ground state, Boltzmann resistivity and Eliashberg equations, stopped early after an imaginary phonon (5 atoms, 432 k-points, 16-point q-mesh): 52 s on 60 vCPUs (Intel Xeon).", "Together these used 53 vCPU-minutes."]}}